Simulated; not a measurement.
{"series": "Permittivity and gap: rutile TiO₂ with 2 M for Ti and 1 O vacancy in 8 formula units, in the lowest arrangement found, as a (110) film at 0% biaxial strain", "what_changes": "M", "about": "These values are gathered from the members' own records, and the series may have further members that aren't given here. A pair of members is compared in the methods that have both. The methods disagree on it if two put it in opposite orders, each by more than any stated margin, and it's otherwise too close to tell if one is within that margin. Signs are counted likewise. A percentage is null where the mean size is within the margin. Agreement between methods doesn't show that they're right.", "quantities": [{"quantity": "1000 over the static permittivity normal to the film", "methods_and_checks": ["DFT in VASP at 0 K, in small ordered cells, from structures that the learned potential PET-MAD proposed. Each functional has its own relaxations. A ferroelectric cell's permittivity is that of one frozen domain. So a dopant or strain that makes it more polar can lower it here, and yet raise it at room temperature, by bringing the Curie point nearer. No such permittivity has a check against measurements. Of the checks against measurements that bear on such cells, r²SCAN+rVV10 passed 1 and missed 4, as the members' records say. It missed the check of changes with doping and alloying. A doped cell is one arrangement in one shape of cell, either of which can decide the sign of a change. Undoped rutile TiO₂ is much too soft here. Its permittivity in r²SCAN+rVV10 is about 270 along a and 440 along c, against a measured 90 and 167 at room temperature, and 115 and 251 at 4 K (Samara and Peercy). So it probably turns polar too readily with strain or dopants. In PBEsol even the stress-free crystal distorts, by its vibration at (½, ½, ¼), which the real one doesn't."], "agreement": {"margin": 0.7, "all methods": {"on_each_pair's_order": {"agree": 9, "disagree": 1}}}}, {"quantity": "1000 over the mean static permittivity", "methods_and_checks": ["DFT in VASP at 0 K, in small ordered cells, from structures that the learned potential PET-MAD proposed. Each functional has its own relaxations. A ferroelectric cell's permittivity is that of one frozen domain. So a dopant or strain that makes it more polar can lower it here, and yet raise it at room temperature, by bringing the Curie point nearer. No such permittivity has a check against measurements. Of the checks against measurements that bear on such cells, r²SCAN+rVV10 passed 1 and missed 4, as the members' records say. It missed the check of changes with doping and alloying. A doped cell is one arrangement in one shape of cell, either of which can decide the sign of a change. Undoped rutile TiO₂ is much too soft here. Its permittivity in r²SCAN+rVV10 is about 270 along a and 440 along c, against a measured 90 and 167 at room temperature, and 115 and 251 at 4 K (Samara and Peercy). So it probably turns polar too readily with strain or dopants. In PBEsol even the stress-free crystal distorts, by its vibration at (½, ½, ¼), which the real one doesn't."]}, {"quantity": "the permittivity between fields of ±1 MV/cm normal to the film", "methods_and_checks": ["DFT in VASP at 0 K, in small ordered cells, from structures that the learned potential PET-MAD proposed. Each functional has its own relaxations. Of the checks against measurements that bear on such cells, r²SCAN+rVV10 passed none and missed 1, as the members' records say. A doped cell is one arrangement in one shape of cell, either of which can decide the sign of a change."], "agreement": {"margin": 2.4, "all methods": {"on_each_pair's_order": {"agree": 9, "disagree": 0, "too_close_to_tell": 1}}}}, {"quantity": "the gap, in eV", "methods_and_checks": ["DFT in VASP at 0 K, in small ordered cells, from structures that the learned potential PET-MAD proposed. Each functional has its own relaxations, but for the hybrids and any G₀W₀, which are on the r²SCAN+rVV10 structures. Of the checks against measurements that bear on such cells, HSE06 passed 1 and missed none, as the members' records say. A doped cell is one arrangement in one shape of cell, either of which can decide the sign of a change."], "agreement": {"margin": 0.02, "all methods": {"on_each_pair's_order": {"agree": 10, "disagree": 0}}}}]}